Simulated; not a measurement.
{"material": "amorphous Si₆₅Ge₃₅ oxide", "nominal_atomic_percent": {"Ge": 11.67, "O": 66.67, "Si": 21.67}, "how_its_cells_were_made": "The learned potential PET-MAD-S 1.6 cooled 6 melts of about 102 atoms (starting temperature 4200 to 4500 K) at 92 to 99 K/ps, with its pressure corrected to DFT's, to 45% of their starting temperature, and then to 300 K in a few ps. VASP, in r²SCAN+rVV10 without spin, then relaxed each glass's atoms and volume at 0 K. Springs kept the hot anions from pairing. So fast a quench leaves more disorder than a real glass has, and the composition may really crystallise or unmix.", "cell": "Number 6 of 6. One cell's values scatter about the glass's.", "atoms_in_the_cell": {"Ge": 12, "O": 68, "Si": 22}, "structure": {"method": "A learned potential's quench, last relaxed in r²SCAN+rVV10 by our DFT code.", "cubic_cell_side_angstrom": 11.54, "positions_angstrom": {"Ge": [[4.45, 1.76, 0.47], [1.04, 7.92, 2.22], [4.62, 2.59, 4.66], [11.3, 10.15, 3.74], [7.69, 1.35, 4.47], [1.17, 0.45, 0.49], [6.66, 6.94, 1.67], [11.13, 5.21, 1.26], [7.93, 11.38, 11.33], [8.57, 4.69, 2.71], [3.78, 11.36, 7.32], [7.33, 2.4, 1.33]], "O": [[1.17, 7.6, 8.41], [3.08, 2.81, 0.57], [2.61, 9.2, 5.87], [4.45, 8.66, 0.14], [11.07, 8.82, 10.07], [0.43, 1.75, 5.53], [2.44, 0.33, 10.8], [6.08, 6.26, 0.18], [3.66, 10.36, 3.5], [4.76, 9.96, 6.88], [8.29, 6.75, 10.42], [0.11, 9.41, 2.21], [7.38, 11.2, 4.34], [4.38, 0.19, 1.26], [9.16, 1.69, 5.42], [11.42, 10.93, 0.11], [5.33, 4.21, 4.69], [1.65, 3.65, 10.02], [8.69, 4.52, 9.1], [3.99, 3.34, 8.81], [6.32, 5.58, 9.11], [8.6, 9.5, 5.94], [1.3, 10.7, 4.32], [2.42, 10.94, 8.37], [6.15, 1.83, 5.2], [9.21, 10.77, 10.31], [3.05, 3.0, 5.38], [8.92, 9.29, 3.28], [3.68, 7.64, 7.77], [6.56, 2.92, 8.83], [10.25, 5.2, 11.28], [4.91, 1.04, 7.85], [1.74, 2.7, 7.57], [7.16, 4.4, 6.82], [6.78, 6.32, 5.17], [1.93, 0.3, 2.05], [8.03, 1.88, 2.84], [3.97, 1.52, 3.42], [0.56, 2.06, 0.3], [8.24, 10.96, 1.45], [8.16, 6.37, 2.42], [11.36, 6.71, 2.11], [10.58, 11.2, 6.45], [10.95, 8.99, 5.01], [10.46, 6.47, 8.98], [3.07, 6.87, 10.16], [2.41, 5.28, 8.12], [7.99, 4.18, 4.29], [1.15, 4.53, 0.93], [6.61, 8.78, 4.32], [4.4, 10.24, 9.68], [6.48, 10.54, 10.96], [5.62, 2.63, 1.42], [9.64, 8.95, 0.65], [2.07, 8.16, 3.6], [4.56, 7.66, 5.35], [7.87, 4.04, 1.24], [5.02, 1.49, 10.41], [5.43, 6.88, 2.92], [10.46, 0.14, 3.86], [2.82, 0.6, 6.09], [10.48, 8.74, 7.58], [7.13, 8.59, 1.36], [2.15, 7.54, 0.96], [6.16, 8.16, 9.81], [2.16, 9.3, 10.58], [10.26, 4.34, 2.53], [7.81, 1.57, 11.4]], "Si": [[10.18, 9.61, 6.3], [10.37, 9.87, 11.06], [2.57, 6.81, 8.61], [5.12, 2.2, 8.96], [11.18, 7.9, 8.76], [10.59, 0.87, 5.34], [5.44, 9.39, 10.58], [6.68, 6.68, 10.25], [7.89, 9.7, 4.51], [3.47, 0.19, 2.63], [2.45, 9.59, 4.31], [6.79, 4.72, 5.27], [1.96, 1.99, 6.12], [2.99, 8.07, 11.25], [8.5, 9.38, 1.71], [2.83, 10.59, 9.88], [5.83, 7.39, 4.42], [9.44, 5.7, 9.97], [3.95, 8.58, 6.51], [1.62, 3.27, 0.04], [7.2, 4.36, 8.44], [2.44, 3.74, 8.61]]}}, "density": {"method": "The volume that VASP's r²SCAN+rVV10 gave after the learned potential's quench.", "known_error": "It was 4% from the measured density (root mean square) in 45 oxide glasses and dense films.", "g_per_cm3": 2.78}, "thermal_conductivity": {"method": "Calculated by the harmonic theory of Allen and Feldman, in r²SCAN+rVV10 without spin, by our plane-wave PAW DFT code. That relaxed the cell's atoms again at its volume, to 0.003 eV/Å, and found its force constants by perturbation theory, at 500 eV and Γ. They were interpolated to 4×4×4 wavevectors, with the long-ranged forces of the Born charges. A mode's diffusivity sums its couplings to the others by the heat flux, and we gave that sum's delta function a Gaussian's standard deviation of 1.4 meV, which is four spacings of the lower half of the modes. The modes have Bose–Einstein statistics, and the structure is frozen at every temperature. Anharmonicity, the long free paths of sound waves, any electrons' heat and a film's interfaces are left out.", "known_error": "It usually reads low, and it failed its check on films. For about 55 bulk oxide glasses at room temperature, it gave a median 0.8 of the measured value, and 0.65 to 1.1 for eight in ten. About a quarter of those were measured as diffusivities, which we multiplied by our own heat capacities. For 19 oxide and nitride films the median was 0.8 too, but that range was 0.5 to 1.6, and it predicted the changes between one laboratory's films no better than assuming none. In–Zn and In–Ga–Zn oxides read 0.45 to 0.75, and no oxide of Hf or Zr could be checked. Other temperatures are nearly unchecked, and the cold values can be much lower still, as Si₃N₄'s was at 100 K.", "at_300_k_w_per_m_k": 0.729, "along_x_y_and_z_at_300_k_w_per_m_k": [0.714, 0.707, 0.764], "by_temperature_w_per_m_k": {"100 K": 0.412, "150 K": 0.544, "200 K": 0.627, "250 K": 0.685, "300 K": 0.729, "400 K": 0.788, "500 K": 0.825, "600 K": 0.85}}, "dielectric_response": {"method": "Perturbation theory in r²SCAN+rVV10 by our DFT code, on a shifted 2×2×2 mesh, with the ions' part from the harmonic modes at Γ. One soft mode can dominate that part in a cell.", "known_error": "These weren't themselves checked against measurements. In 356 oxide cells both constants were a median 2% above those of a method in VASP, whose static constant erred by about 25% against measured oxides. That one was 1.6 to 1.8 times too high for five of nine films with much La or Zr, and only 0.4 to 0.6 of the four highest measured constants, those of Nb₂O₅, SrTa₂O₆, LaLuO₃ and a bismuth borate.", "electronic_dielectric_constant": 2.32, "static_dielectric_constant": 4.48, "mean_born_charges_e": {"Ge": 3.19, "O": -1.62, "Si": 3.26}}, "run_times": ["r²SCAN+rVV10 relaxation, perturbation theory with a field and Allen–Feldman sums in our DFT code (102 atoms): 583 s on 16 vCPUs (AMD EPYC)."]}